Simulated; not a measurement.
{"formula": "NiAuO2", "space_group": "P6_3/mmc", "property": "relaxed structure and formation energy", "method": {"name": "r²SCAN+U (U = 2.4 eV on Ni)", "program": "dft", "known_error": "On oxides and halides with a U in our tests, it missed measured formation enthalpies by 0.03 eV per atom and volumes by 1% on average. Its competing phases and elements may have used one too. Put on one zero, their energies agreed within 0.13 meV per atom in nine of ten, but about one magnetic run in fifty ended in another state."}, "notes": ["A learned potential took the relaxation's first steps, and DFT finished it. No distortion of lower symmetry was looked for, except any that an order of spins or orbitals brings, so the crystal may be unstable against one.", "The values with spin–orbit coupling rest on a further run, with no atom moved and the spins started along c. All the others leave it out.", "The hull is built from a list of measured and predicted phases of these elements, in the same method. Most of those were relaxed by a learned potential and then loosely by DFT, which in a few left the potential's cell as it was.", "The energies of the metals with a U, and of O₂, F₂ and Cl₂, each have a shift that is fitted to measured formation enthalpies.", "The states at the Fermi level are averaged over about 0.1 eV.", "The formation energy is relative to Ni's fitted energy, fcc Au and O₂'s fitted energy.", "The relaxed crystal is itself among the listed phases, one from the Materials Project.", "r²SCAN+U can choose the wrong magnetic order, or give one to a crystal that really has none."], "caution": "Some of these results are doubtful; see the notes after them.", "structure": {"cell": {"a": 2.981, "c": 12.027}, "sites": [["Ni", "2a", 0, 0, 0], ["Au", "2c", "1/3", "2/3", 0.25], ["O", "4f", "1/3", "2/3", 0.0837]], "relaxed_in": "r²SCAN+U (U = 2.4 eV on Ni)", "before_relaxation": {"source": "a calculated one from the Materials Project", "space_group": "P6_3/mmc", "cell": {"a": 2.954, "c": 12.068}, "sites": [["Ni", "2a", 0, 0, 0], ["Au", "2c", "1/3", "2/3", 0.25], ["O", "4f", "1/3", "2/3", 0.0815]]}}, "values": {"formation_energy_eV_per_atom": -0.764, "energy_above_hull_meV_per_atom": 0, "band_gap_eV": 0.0, "states_at_fermi_level_per_eV_per_atom": 0.52, "unenhanced_sommerfeld_coefficient_mJ_per_K2_per_mol_of_atoms": 1.23, "density_g_per_cm3": 10.32, "volume_Å3_per_atom": 11.57, "magnetic_order": "ferromagnetic", "kind_of_order_is_decided_in_this_method": true, "net_moment_μB_per_formula_unit": 1.13, "formation_energy_with_spin_orbit_eV_per_atom": -0.773, "band_gap_with_spin_orbit_eV": 0.0, "states_at_fermi_level_with_spin_orbit_per_eV_per_atom": 0.56, "dimensions_of_bonding": 3, "is_polar": false, "nearest_neighbours_Å": {"Ni–O": 1.99, "Au–O": 2.0}, "neighbours": {"Ni": "6 O at 1.99 Å [NiO₆ octahedron, angles 83 to 97°]", "Au": "2 O at 2.00 Å (180° apart) and 6 Au at 2.98 Å", "O": "3 Ni at 1.99 Å and 1 Au at 2.00 Å"}, "shortest_distances_of_other_pairs_Å": {"Ni–Ni": 2.98, "Ni–Au": 3.46}, "lowest_mixture_of_other_formulas": [{"formula": "NiO", "space_group": "Fm-3m", "share_of_atoms": 0.5, "formation_energy_eV_per_atom": -1.234, "structure_is_from": "the Materials Project"}, {"formula": "Au2O3", "space_group": "Fdd2", "share_of_atoms": 0.417, "formation_energy_eV_per_atom": -0.233, "structure_is_from": "the Materials Project"}, {"formula": "Au", "share_of_atoms": 0.083}], "energy_above_that_mixture_meV_per_atom": -50}, "notes_on_the_results": {"notes": ["Through its 6 O, Ni shares edges with 6 Ni. That count leaves out Au.", "Another structure of this formula, one from the Materials Project in space group R-3m, lies 1 meV per atom above the crystal, which counts as a tie, and has nearly the same volume.", "Occupations of the d shells' natural orbitals, out of 1 for each spin, with U = 2.4 eV on Ni: Ni, majority 0.99 × 3, 0.92 × 2 and minority 1.00 × 2, 0.99, 0.20 × 2.", "The electrons with a U may settle in several states, and this is the lowest that a search found in this cell.", "The crystal comes out as a metal with its U, which suits insulators: a U favours moments, and an order of charges or orbitals that would open a gap can be missed."]}, "run_times": {"relaxation_and_ground_state": ["r²SCAN+U single point, 15 runs: from 8 s (8 atoms, 363 k-points, light settings) to 32 s (16 atoms, 242 k-points, spin-polarised, light settings) on 4 vCPUs (AMD EPYC), summing to 4.3 min.", "r²SCAN+U single point, 9 runs (spin-polarised): from 7 s (16 atoms, 216 k-points, light settings) to 37 s (16 atoms, 600 k-points) on 16 vCPUs (AMD EPYC), summing to 3.1 min.", "r²SCAN+U search for the lowest filling of the orbitals, 3 runs (spin-polarised, light settings): from 9 s (8 atoms, 50 k-points) to 56 s (16 atoms, 18 k-points) on 4 vCPUs (AMD EPYC), summing to 76 s.", "r²SCAN+U relaxation, 5 runs (spin-polarised): from 11 s (8 atoms, 441 k-points, 5 steps) to 45 s (16 atoms, 273 k-points, 6 steps) on 16 vCPUs (AMD EPYC), summing to 2.4 min.", "r²SCAN+U single point with band energies (8 atoms, 1,200 k-points, bands at 216 k-points, spin-polarised): 23 s on 16 vCPUs (AMD EPYC).", "r²SCAN+U single point with band energies (8 atoms, 1,200 k-points, bands at 23 k-points, spin-polarised): 23 s on 4 vCPUs (AMD EPYC).", "r²SCAN+U single point with density of states (8 atoms, 300 k-points, 2,400-point k-mesh for the density of states, spin-polarised): 10 s on 16 vCPUs (AMD EPYC).", "r²SCAN+U+SOC single point with density of states (8 atoms, 300 k-points, 2,400-point k-mesh for the density of states): 36 s on 16 vCPUs (AMD EPYC).", "Together these used 2.2 vCPU-hours."]}}